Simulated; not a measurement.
{"formula": "La2MnSnSe5", "space_group": "Cmc2_1", "property": "magnetic ground state among collinear orders", "method": {"name": "r²SCAN+rVV10", "program": "dft", "known_error": "On insulators without a U in our tests, it told rightly whether a magnet has a net moment or is an antiferromagnet in 124 of 135, missed measured ordered moments by 0.4 μB on average, and gave an order to 9 of 22 that really have none. Its competing phases and elements may have used any of our builds. Put on one zero, their energies agreed within 0.13 meV per atom in nine of ten, but about one magnetic run in fifty ended in another state."}, "notes": ["The moments are spins alone, and a site's is that within a sphere whose radius is about 0.4 of its atom's shortest bond.", "A label such as Se5 counts that element's sites, in the structure's order.", "The values with spin–orbit coupling rest on a further run, with no atom moved and the spins started along c. All the others leave it out.", "Without a U, the gap in r²SCAN+rVV10 of a compound with moments on an open d shell can be several times too narrow."], "caution": "Some of these results are doubtful; see the notes after them.", "structure": {"cell": {"a": 4.202, "b": 17.714, "c": 12.548}, "sites": [["La", "4a", 0, 0.1141, 0], ["La", "4a", 0, 0.1324, 0.3548], ["Mn", "4a", 0, 0.4574, 0.2689], ["Sn", "4a", 0, 0.1825, 0.6539], ["Se", "4a", 0, 0.004, 0.1898], ["Se", "4a", 0, 0.2873, 0.9947], ["Se", "4a", 0, 0.3226, 0.3332], ["Se", "4a", 0, 0.336, 0.6755], ["Se", "4a", 0, 0.4844, 0.9501]], "relaxed_in": "r²SCAN+rVV10", "starting_structure": "a calculated one from the Alexandria database"}, "values": {"magnetic_order": "antiferromagnetic", "kind_of_order_is_decided_in_this_method": true, "net_moment_μB_per_formula_unit": 0.0, "site_moments_μB": {"Mn": [4.09, -4.09], "Se5": [0.03, -0.03]}, "with_spin_orbit": {"sizes_of_spin_moments_μB": {"Mn": 4.09}}, "without_it_on_the_same_k_points": {"sizes_of_spin_moments_μB": {"Mn": 4.09}}, "list_of_orders": [{"order": "the ground state's order (spins opposed in all of the Mn–Mn pairs at 4.22 Å, none at 6.46 Å and half at 9.10 Å)", "energy_meV_per_magnetic_atom": -58}, {"order": "spins opposed in all of the Mn–Mn pairs at 4.22 Å, half at 6.46 Å and half at 9.10 Å", "energy_meV_per_magnetic_atom": -57}, {"order": "spins opposed in all of the Mn–Mn pairs at 4.22 Å, all at 6.46 Å and half at 9.10 Å", "energy_meV_per_magnetic_atom": -56}, {"order": "spins opposed in none of the Mn–Mn pairs at 4.22 Å, all at 6.46 Å and all at 9.10 Å", "energy_meV_per_magnetic_atom": -8.8}, {"order": "parallel spins", "energy_meV_per_magnetic_atom": 0}]}, "ground_state": {"method": "r²SCAN+rVV10", "program": "dft", "energy_above_hull_meV_per_atom": 39}, "notes_on_the_results": {"notes": ["By their coarse meshes of k-points, the list's energies can be several meV off.", "Spins are opposed in all of the Mn–Mn pairs at 4.20 Å. The spins form alternating (110) layers, 4.1 Å apart.", "This is the lowest state found from nine collinear starts. The list's distances and energies, per Mn, are from rougher runs with fewer k-points, on the structure relaxed from parallel spins. With the two compared states relaxed and with the full k-points, this state lies 61 meV per Mn below parallel spins. The list leaves out further states, from −8.2 up."]}}